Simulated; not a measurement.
{"formula": "Pu2CuSi2", "space_group": "C2/m", "property": "magnetic ground state among collinear orders", "method": {"name": "r²SCAN", "program": "dft", "known_error": "On compounds of Ce, Yb and the actinides in our tests, it told rightly whether a magnet has a net moment or is an antiferromagnet in 29 of 41, and gave moments to 30 of 43 that have no magnetic order."}, "notes": ["The moments are spins alone, and a site's is that within a sphere whose radius is about 0.4 of its atom's shortest bond.", "A label such as Pu1 counts that element's sites, in the structure's order.", "The values with spin–orbit coupling rest on a further run, with no atom moved and the spins started along c. All the others leave it out. A small change in an actinide's spin doesn't show that the coupling matters little.", "The polarisation is averaged over about 0.1 eV.", "A partly filled 5f shell has several states in r²SCAN, and a calculation can end in one that is up to 0.1 eV per atom above the lowest, with another gap and another ranking of the magnetic orders. In our tests, r²SCAN's volumes for metals with moments on plutonium ran from 6% too small to 10% too large.", "The moments on plutonium are the spins alone, without the orbital moment, which opposes the spin and is usually as large or larger. The real moments on plutonium, and their order, may be quite different, and in many such metals they vanish. With five 5f electrons plutonium's real moment is about 1 μB at most, and with six it is zero, so a larger spin here doesn't mean a larger real moment.", "The fillings of the 5f orbitals in these states weren't compared, so some of the difference between them may not be a coupling of the spins.", "DFT can miss strong correlation in the 5f bands of plutonium, so the real states at the Fermi level may be quite different.", "r²SCAN can give a metal moments that are too large, or that the real one lacks, and can choose the wrong order."], "caution": "Some of these results are doubtful; see the notes after them.", "structure": {"cell": {"a": 10.4, "b": 4.264, "c": 10.092, "beta": 118.89}, "sites": [["Pu", "4i", -0.0007, 0, 0.1748], ["Pu", "4i", 0.1885, 0, 0.5919], ["Cu", "4i", 0.2761, 0, 0.1369], ["Si", "4i", 0.3593, 0, 0.9374], ["Si", "4i", 0.4995, 0, 0.6208]], "relaxed_in": "r²SCAN", "starting_structure": "a calculated one from the Alexandria database"}, "values": {"magnetic_order": "ferromagnetic", "kind_of_order_is_decided_in_this_method": true, "net_moment_μB_per_formula_unit": 11.09, "magnetisation_T": 1.32, "site_moments_μB": {"Pu1": 4.84, "Pu2": 5.01, "Si1": -0.06, "Si2": -0.1}, "spin_polarisation_at_fermi_level_percent": 82, "with_spin_orbit": {"sizes_of_spin_moments_μB": {"Pu": {"from": 4.61, "to": 4.8}}, "net_spin_moment_μB_per_formula_unit": 10.7}, "without_it_on_the_same_k_points": {"sizes_of_spin_moments_μB": {"Pu": {"from": 4.84, "to": 5.01}}, "net_spin_moment_μB_per_formula_unit": 11.08}, "list_of_orders": [{"order": "parallel spins", "energy_meV_per_magnetic_atom": 0}, {"order": "spins opposed in none of the Pu2–Pu2 pairs at 3.43 Å, none at 3.45 Å, all of the Pu1–Pu1 pairs at 3.54 Å and none of the Pu1–Pu2 pairs at 3.64 Å", "energy_meV_per_magnetic_atom": 36}, {"order": "spins opposed in all of the Pu2–Pu2 pairs at 3.43 Å, none at 3.45 Å, none of the Pu1–Pu1 pairs at 3.54 Å and none of the Pu1–Pu2 pairs at 3.64 Å", "energy_meV_per_magnetic_atom": 37}]}, "ground_state": {"method": "r²SCAN", "program": "dft", "energy_above_hull_meV_per_atom": 8}, "notes_on_the_results": {"notes": ["By their coarse meshes of k-points, the list's energies can be several meV off.", "This is the lowest state found from 25 collinear starts. The list's distances and energies, per Pu, are from rougher runs with fewer k-points, on the structure relaxed from parallel spins. With the two compared states relaxed and with the full k-points, the best other state lies 24 meV per Pu higher. The list leaves out further states, from +77 up.", "Spin–orbit coupling takes the ground state's density of states at the Fermi level from 0.69 to 0.83 per eV per atom."]}}